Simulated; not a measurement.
{"formula": "FeNi12Rh5", "space_group": "Cmmm", "property": "relaxed structure and formation energy", "method": {"name": "r²SCAN", "program": "dft", "known_error": "On magnetic metals in our tests, it missed measured formation enthalpies by 0.08 eV per atom and volumes by 2% on average. Its competing phases and elements may have used any of our builds. Put on one zero, their energies agreed within 0.13 meV per atom in nine of ten, but about one magnetic run in fifty ended in another state."}, "notes": ["A learned potential took the relaxation's first steps, and DFT finished it. No distortion of lower symmetry was looked for, except any that an order of spins or orbitals brings, so the crystal may be unstable against one.", "The hull is built from a list of measured and predicted phases of these elements, in the same method. Most of those were relaxed by a learned potential and then loosely by DFT, which in a few left the potential's cell as it was.", "In our tests the cohesive energies of 22 transition metals missed by 0.4 eV per atom on average, and a compound carries its elements' errors in proportion.", "The states at the Fermi level are averaged over about 0.1 eV.", "A label such as Ni1 counts that element's sites, in the structure's order.", "The formation energy is relative to ferromagnetic bcc Fe, ferromagnetic fcc Ni and fcc Rh.", "Our list of phases has no other structure of this formula, so none was compared.", "r²SCAN puts the magnetic metals Cr, Fe and Co too low in energy beside many of their compounds, so one that has been made can seem unstable, most of all where that element is among its competing phases. In our tests, the formation energies of CoSb, Co₂P, Zr₂Co, HfCo₂, FeGe, FeSi and Cr₃Si lay about 0.1 to 0.2 eV per atom above measured ones, but those of Pt's alloys with Cr or Fe (CrPt₃, FePt, FePt₃ and Fe₃Pt) lay about as far below.", "The calculation leaves out spin–orbit coupling, which is strong on Rh, and can change or remove the moments, and with them the order and any gap.", "r²SCAN can give a metal moments that are too large, or that the real one lacks, and can choose the wrong order."], "values": {"formation_energy_eV_per_atom": -0.007, "energy_above_hull_meV_per_atom": 24, "cohesive_energy_eV_per_atom": 4.88, "band_gap_eV": 0.0, "states_at_fermi_level_per_eV_per_atom": 0.88, "unenhanced_sommerfeld_coefficient_mJ_per_K2_per_mol_of_atoms": 2.07, "density_g_per_cm3": 10.05, "volume_Å3_per_atom": 11.7, "magnetic_order": "ferromagnetic", "kind_of_order_is_decided_in_this_method": true, "net_moment_μB_per_formula_unit": 16.79, "dimensions_of_bonding": 3, "is_polar": false, "nearest_neighbours_Å": {"Ni–Ni": 2.46, "Fe–Rh": 2.51, "Ni–Rh": 2.53}, "neighbours": {"Fe": "4 Rh at 2.51 Å and 8 Ni (4 at 2.56 and 4 at 2.59 Å) [cuboctahedron]", "Ni1 and Ni4": "8 Ni at 2.46 to 2.57 Å and 4 Rh at 2.56 to 2.62 Å [cuboctahedron]", "Ni2": "8 Ni (4 at 2.47 and 4 at 2.55 Å), 2 Rh at 2.53 Å and 2 Fe at 2.59 Å [cuboctahedron]", "Ni3": "8 Ni at 2.47 to 2.57 Å, 1 Fe at 2.56 Å and 3 Rh (1 at 2.57 and 2 at 2.58 Å) [cuboctahedron]", "Rh1 and Rh2": "8 Ni at 2.56 to 2.58 Å and 4 Rh at 2.58 to 2.60 Å [cuboctahedron]", "Rh3": "2 Fe at 2.51 Å, 8 Ni (2 at 2.53, 4 at 2.58 and 2 at 2.62 Å) and 2 Rh at 2.60 Å [cuboctahedron]"}, "shortest_distances_of_other_pairs_Å": {"Fe–Fe": 3.63}, "lowest_mixture_of_other_formulas": [{"formula": "Ni4Rh", "space_group": "I4/m", "share_of_atoms": 0.66, "formation_energy_eV_per_atom": -0.002, "structure_is_from": "Alexandria"}, {"formula": "Fe2Ni5Rh", "space_group": "Pbam", "share_of_atoms": 0.222, "formation_energy_eV_per_atom": -0.136, "structure_is_from": "Alexandria"}, {"formula": "Rh", "share_of_atoms": 0.118}], "energy_above_that_mixture_meV_per_atom": 24}, "structure": {"cell": {"a": 10.673, "b": 10.867, "c": 3.632}, "sites": [["Fe", "2a", 0, 0, 0], ["Ni", "4g", 0.3303, 0, 0], ["Ni", "4h", 0.1729, 0, 0.5], ["Ni", "8p", 0.1711, 0.1647, 0], ["Ni", "8q", 0.1708, 0.3321, 0.5], ["Rh", "2c", 0.5, 0, 0.5], ["Rh", "4i", 0, 0.331, 0], ["Rh", "4j", 0, 0.1592, 0.5]], "relaxed_in": "r²SCAN", "before_relaxation": {"source": "a calculated one from the Alexandria database", "space_group": "Cmmm", "cell": {"a": 10.791, "b": 10.969, "c": 3.667}, "sites": [["Fe", "2a", 0, 0, 0], ["Ni", "4g", 0.3304, 0, 0], ["Ni", "4h", 0.1721, 0, 0.5], ["Ni", "8p", 0.1705, 0.1641, 0], ["Ni", "8q", 0.1706, 0.3319, 0.5], ["Rh", "2c", 0.5, 0, 0.5], ["Rh", "4i", 0, 0.3307, 0], ["Rh", "4j", 0, 0.1587, 0.5]]}}, "run_times": {"relaxation_and_ground_state": ["The learned potential PET-OMat, first guess at the structure, which DFT may not use (18 atoms): 7 s on 4 vCPUs (AMD EPYC).", "r²SCAN single point, 2 runs (18 atoms): 18 s (160 k-points, light settings) and 32 s (63 k-points, spin-polarised) on 4 vCPUs (Intel Xeon).", "r²SCAN single point, 10 runs (spin-polarised): from 16 s (18 atoms, 160 k-points, light settings) to 6.0 min (36 atoms, 324 k-points) on 16 vCPUs (Intel Xeon), summing to 13 min.", "r²SCAN relaxation, 3 runs (spin-polarised): from 42 s (18 atoms, 180 k-points, 5 steps) to 3.6 min (36 atoms, 96 k-points, 5 steps) on 16 vCPUs (Intel Xeon), summing to 7.2 min.", "r²SCAN single point, 3 runs (36 atoms, spin-polarised, light settings): from 73 s (96 k-points) to 2.4 min (90 k-points) on 16 vCPUs (Intel Xeon), summing to 5.2 min.", "r²SCAN single point with band energies (18 atoms, 960 k-points, bands at 187 k-points, spin-polarised): 5.8 min on 16 vCPUs (Intel Xeon).", "Together these used 8.4 vCPU-hours."]}}